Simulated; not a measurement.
{"material": "amorphous As₅Te₅₀S₄₅", "nominal_atomic_percent": {"As": 5.0, "S": 45.0, "Te": 50.0}, "how_its_cells_were_made": "A learned potential (a NEP) cooled 6 melts of about 100 atoms (starting temperature 1200 K) at 0.7 K/ps, under 0.3 GPa, and another, PET-MAD, annealed them. VASP, in r²SCAN+rVV10 without spin, then relaxed each glass's atoms and volume at 0 K. The melts were cooled under a load, which was chosen to bring six trial glasses near their measured densities. So fast a quench leaves more disorder than a real glass has, and the composition may really crystallise or unmix.", "cells": 6, "density": {"method": "The volume that VASP's r²SCAN+rVV10 gave after the learned potential's quench.", "known_error": "It was about 4% under the measured density in 32 chalcogenide glasses and films.", "g_per_cm3": 4.35}, "thermal_conductivity": {"method": "Calculated by the harmonic theory of Allen and Feldman, in r²SCAN+rVV10 without spin, by our plane-wave PAW DFT code. That relaxed each cell's atoms again at its volume, to 0.003 eV/Å, and found its force constants by perturbation theory, at 300 eV and Γ. They were interpolated to 4×4×4 wavevectors, with the long-ranged forces of the Born charges. Those forces are left out in cells 2 and 3, where the filled and empty levels at that k-point, which may be a defect's, lie within 0.5 eV, and the levels there are smeared by 0.05 eV. A mode's diffusivity sums its couplings to the others by the heat flux, and we gave that sum's delta function a Gaussian's standard deviation of 0.36 to 0.38 meV, which is four spacings of the lower half of the modes. The modes have Bose–Einstein statistics, and the structure is frozen at every temperature. Anharmonicity, the long free paths of sound waves, any electrons' heat and a film's interfaces are left out.", "known_error": "It usually reads low, and it failed its check on changes. For about 35 chalcogenide glasses and films at room temperature, it gave a median of about 0.75 of the measured value, and 0.6 to 1.15 for eight in ten. Most bulk selenides read about 0.7, as did Ge₂Sb₂Te₅, the best-measured film, while one laboratory's films and two Te-rich glasses mostly read high. It followed the changes among bulk Ge–Ga–Se glasses, but among like tellurides it did worse than assuming none. Other temperatures are unchecked, and many such glasses soften or crystallise below 600 K.", "numerical_tests": "In tests on about ten chalcogenide cells, another k-point moved the value at 300 K by up to 4%, and the recommended 500 eV by about 1% at most. Leaving out the Born charges' forces lowered it by 2 to 6%. VASP's force constants, with our own sum, gave 7% more in one cell. Twice the atoms moved GeSe₂'s by −1 ± 3%.", "cautions": ["Some of these results are doubtful; see the notes after them."], "at_300_k_w_per_m_k": 0.138, "its_standard_error_over_the_cells": 0.003, "by_cell_at_300_k_w_per_m_k": {"1": 0.129, "2": 0.134, "3": 0.148, "4": 0.143, "5": 0.135, "6": 0.142}, "thermal_diffusivity_at_300_k_mm2_per_s": 0.111, "by_temperature_w_per_m_k": {"100 K": 0.128, "150 K": 0.134, "200 K": 0.137, "250 K": 0.138, "300 K": 0.138, "400 K": 0.139, "500 K": 0.139, "600 K": 0.14}, "notes_on_the_results": {"cautions": ["In cells 1, 2, 3 and 4, some interpolated modes away from Γ are imaginary, and are left out.", "Cell 6: It had an imaginary mode of 6.4 cm⁻¹ at Γ, and was pushed along that and relaxed again."]}}, "minimum_thermal_conductivity": {"method": "Cahill and Pohl's formula, for comparison, with the speeds of sound from Voigt's averages of VASP's r²SCAN+rVV10 elastic constants. For those a learned potential proposed how the ions follow a strain.", "known_error": "It reads high. For about 35 chalcogenides, the value at 300 K was a median 1.3 times the measured one, and 1.1 to 2.1 for eight in ten. Such cells' Young's moduli average about 14% under the measured ones, so the speeds are probably a little low.", "longitudinal_and_transverse_speeds_km_per_s": [2.2, 1.17], "at_300_k_w_per_m_k": 0.25, "at_high_temperature_w_per_m_k": 0.25}, "thermodynamics": {"method": "Our harmonic sums over the same r²SCAN+rVV10 modes of our DFT code, at constant volume.", "known_error": "They weren't checked against measurements. They leave out anharmonicity, expansion, the glass transition and the configurational entropy.", "heat_capacity_j_per_g_k": {"100 K": 0.212, "150 K": 0.248, "200 K": 0.267, "250 K": 0.279, "300 K": 0.286, "400 K": 0.293, "500 K": 0.297, "600 K": 0.299}, "vibrational_entropy_at_300_k_j_per_k_and_mole_of_atoms": 42.5, "zero_point_energy_mev_per_atom": 27.6}, "vibrations": {"method": "Our sums over the same harmonic r²SCAN+rVV10 modes and Allen–Feldman diffusivities of our DFT code, with the cells pooled. A participation ratio is 1 where all atoms share a mode's energy equally.", "known_error": "They weren't checked against measurements. In four cells of various glasses, VASP's wavenumbers agreed within about 5 cm⁻¹ (root mean square). So small a cell describes the lowest band poorly, and overstates a localised mode's participation ratio.", "columns": ["per cent of the modes", "their mean diffusivity in mm²/s", "per cent of the conductivity at 300 K", "their mean participation ratio at Γ", "per cent of the infrared intensity at Γ, by the Born charges of cells 1, 4, 5 and 6"], "by_wavenumber_per_cm": {"0 to 50": [20.0, 0.282, 53.9, 0.38, 4.9], "50 to 100": [25.8, 0.132, 32.1, 0.36, 13.4], "100 to 150": [16.3, 0.057, 8.7, 0.22, 18.5], "150 to 200": [12.3, 0.028, 3.2, 0.13, 13.3], "200 to 250": [3.8, 0.013, 0.4, 0.04, 9.0], "250 to 300": [7.8, 0.015, 1.0, 0.05, 20.1], "300 to 350": [7.2, 0.01, 0.6, 0.05, 11.3], "350 to 400": [2.8, 0.004, 0.1, 0.03, 5.6], "400 to 450": [1.6, 0.001, 0.0, 0.03, 1.4], "450 to 500": [1.8, 0.001, 0.0, 0.02, 2.1], "500 to 550": [0.5, 0.0, 0.0, 0.02, 0.4]}}, "dielectric_response": {"method": "Perturbation theory in r²SCAN+rVV10 by our DFT code, on one shifted k-point, with the ions' part from the harmonic modes at Γ. One soft mode can dominate that part in a cell, so these are medians over cells 1, 4, 5 and 6.", "known_error": "These weren't checked against measurements, and defect levels in a quenched cell's gap can inflate them. In 99 chalcogenide cells the electronic constant was a median 6% above that of a method in VASP, and the static one 9%. In cells 1, 4, 5 and 6, the program warned that the k-points may be too few for this response.", "electronic_dielectric_constant": 11.8, "static_dielectric_constant": 24.1, "mean_born_charges_e": {"As": 2.07, "S": -1.21, "Te": 0.88}}, "run_times": ["r²SCAN+rVV10 relaxation, perturbation theory with a field and Allen–Feldman sums in our DFT code, 4 runs (97 to 101 atoms): 688 to 1,758 s each on 16 vCPUs (AMD EPYC).", "r²SCAN+rVV10 relaxation, perturbation theory and Allen–Feldman sums in our DFT code, 2 runs (99 to 101 atoms): 970 to 1,339 s each on 16 vCPUs (AMD EPYC)."]}